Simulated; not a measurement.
{"title": "H₂O breaking the Ge–Ge back bond of (*Ge)₃Ge(OH), with a second H₂O as the proton's relay, on Ge(111), with one H on each top Ge atom", "sort": "cleavage of a back bond", "process": "chemical etching, by neutral molecules or atoms in a vacuum, with no ions, light or solvent", "equation": "(*Ge)₃Ge(OH) + H₂O(g) + H₂O(g) → (*Ge)₂Ge(OH)₂ + *GeH + H₂O(g)", "notation": "A star marks an atom that is bound to the rest of the solid, a dot a dangling bond, and (g) one molecule or atom in the gas.", "surface": "Ge(111), with one H on each top Ge atom. On the reacting Ge atom, OH took the place of H.", "molecules": ["H₂O, water"], "series": [{"series": "A molecule breaks one of a surface atom's bonds (the etchant: H₂O; the surface: Ge(111), with one H on each top Ge atom; the site: 1; the bond: to *Ge (a back bond); the atom's end groups: (OH); the atom's bonds to the solid: 3)", "what_changes": "the proton's relay", "here": "H₂O"}, {"series": "A molecule breaks one of a surface atom's bonds (the etchant: H₂O; the proton's relay: H₂O; the surface: Ge(111), with one H on each top Ge atom; the site: 1; the bond: to *Ge (a back bond); the atom's bonds to the solid: 3)", "what_changes": "the atom's end groups", "here": "(OH)"}, {"series": "A molecule breaks one of a surface atom's bonds (the etchant: H₂O; the proton's relay: H₂O; the atom's end groups: (OH); the atom's bonds to the solid: 3; the kind of bond: one to the solid)", "what_changes": "the surface and its site, and where an atom has unlike bonds the one that breaks", "here": "Ge(111), with one H on each top Ge atom; site 1; (*Ge)₃Ge(OH); bond to *Ge (a back bond)"}, {"series": "A molecule breaks one of a surface atom's bonds (the etchant: H₂O; the proton's relay: H₂O; the surface: Ge(111), with one H on each top Ge atom; the site: 1; the atom's end groups at first: (OH); the kind of bond: one to the solid; the earlier steps' gas: H₂O)", "what_changes": "the number of earlier steps on that atom", "here": "0, (*Ge)₃Ge(OH), bond to *Ge (a back bond)"}], "method": {"slab": "The slab was cut from the bulk crystal, with 3 bilayers and an H-capped back. The lowest bilayer and its H are held. For this record DFT relaxed all but the 27 held atoms of the slab's 73 (Ge₅₄H₁₈O), in a periodic cell of 12.00 by 12.00 Å at 120° (1.25 nm²) that is 27.5 Å high. The cell's sides and the held atoms' places were set beforehand, with our DFT code, another plane-wave PAW code.", "dft": "Plane-wave PAW DFT in VASP 6.6.1, with a cutoff of 500 eV, a 2×2 mesh of k-points shifted from Γ by 0.5 and 0.5 of a step, Gaussian smearing of 0.01 eV and a dipole correction. Each gas is one molecule in a box, at the same cutoff. The PAW datasets are VASP's Ge_GW, Ge_d, H_GW and O_GW_new, whose projectors are applied in real space on slabs. Of an element's two, the one with the d shell as valence is for its atoms in the bonds that the search named, those that leave, those bound to N, O or F before the step, and a gas's. Structures were converged on r²SCAN+rVV10's own forces, to 0.045 eV/Å unless a doubt says otherwise, by our optimiser, in which a learned potential only chooses the next point. Each energy is then a single point from a fresh start, with its total moment held at a whole number. Where a closed shell on a slab had orbitals that polarise easily, or a narrow gap, a start with opposed moments was tried too, and a triplet if that won, if the gap was narrow or, in r²SCAN+rVV10, if one atom had filled and empty levels close together. A molecule with a small gap was tried at other total moments. Other methods began from r²SCAN+rVV10's moments, and on a slab kept an open shell's total. The lowest state is given, and that search can miss a lower one. The values in HSE06-D3(BJ), rev-vdW-DF2 and RPBE are such single points on r²SCAN+rVV10's structures, and not those methods' own minima or saddles. RPBE has no dispersion term, so can put a state that dispersion binds, as it does a large adsorbed molecule, far too high. Short launches in RPBE start each run, seed its spins, and print the charges of r²SCAN+rVV10's orbitals, which they then hold still. Their energies and forces, of which VASP can warn, aren't used. HSE06's exact exchange is on VASP's coarser grid (PRECFOCK = Fast), which by an estimate puts about 1% of such cases off by 0.02 to 0.05 eV, or over 10% of a small value.", "search": "Paths were searched with the potential PET-MAD (PET-MAD-S 1.6, learned from r²SCAN without spin), with D3(BJ) added. From 3 choices of reacting atoms it relaxed 172 poses with the bonds half made, tried to climb from 22 of them to saddles, and drove the bonds from 16 other starts, and found 18 paths, repeats included. 3 of the lowest paths were then tried in DFT. The record gives one that runs downhill from the gas if there is one, and otherwise the lowest, preferring those without side reactions. Each saddle has a negative curvature in DFT, and was followed down on both sides. A lower path, or another reaction altogether, may exist. Any barrier between the gas and the path's start wasn't searched for in DFT. Beside those counts, a second search from 39 new starts, with another learned potential, offered DFT one further path. The lowest product was also sought by a second search, from new starts. Adsorbed forms were then sought again, by 234 relaxations on PET-MAD, this time also keeping those in which a proton passes to a base. DFT relaxed none of the new forms.", "clusters": "A value “on a cluster” is the slab's in HSE06-D3(BJ), plus the named method's less HSE06-D3(BJ)'s on H20Ge7O3, which is cut from each structure around the reacting atoms, with H on its 13 cut bonds. A gas is its own cluster. Those runs are PySCF's, all-electron and scalar-relativistic (X2C), with density fitting and no counterpoise correction. The functionals are in x2c-TZVPPall with added diffuse functions, and the VV10 and rVV10 terms are evaluated on densities that were converged without them. Whatever the cluster leaves out, such as most of a molecule's binding by dispersion, stays the hybrid's. As a test of the cut, the change from r²SCAN+rVV10 to HSE06-D3(BJ) in the barrier differs by 0.02 eV between cluster and slab, or 1% of that value. In six steps of deposition, ωB97M-V's values on a cluster lay a mean 0.07 eV (6%) from its values on the whole slab in our DFT code, mostly binding more, and 0.19 eV (25%) for one adsorption.", "zero_point_terms": "They are harmonic, from the vibrations of 17 atoms at and around the reacting bonds, with all the others held. DFT's are from central differences of 0.03 Å, which soften the turning of an X–H, so that a free H₂'s or HF's reads up to about 200i cm⁻¹. "}, "known_errors": ["Where 17 saddles from the same search were set against experiments, mostly for small molecules on silicon and metals, r²SCAN+rVV10's energy from the gas was off by 0.38 eV on average (70% of their mean size), and too low in 16. Against seven measured activation energies of eliminations from silanes, halodisilanes and germanes in the gas, r²SCAN+rVV10 with zero-point terms was off by 0.18 eV on average (8%), and missed our mark on the changes between like reactions (0.28 eV off, or about 100% of their mean size). On those molecules ωB97M-V (7%) and CCSD(T) (5%) met our marks. The highest step of one atom's removal didn't predict the measured activation energies of eight whole etches of Si and SiO₂, and missed our mark. Three of those, all by halogens or their atoms, had a stage for which no path to a stable product was found, and the other five were off by 0.8 eV on average (about 80%). These checks, and any counts of repeated searches, are from calculations in our DFT code, another code. The quickest 26 of 28 steps that were searched afresh in both codes had the same sort of outcome, though in one a search found only a part of the path. Their r²SCAN+rVV10 barriers and other energies differed by a mean 0.018 eV (under 2%), and by at most 0.05 eV but for two reaction energies (0.13 and 0.28 eV), whose searches probably found different products. The other 2 weren't compared.", "In a random 44 steps with a whole barrier, a harder search from another seed moved that by a mean 0.04 eV (3%), and lowered no highest saddle by over 0.05 eV, but in two it found only a barrier 0.3 or 0.5 eV (5 or 48%) higher. Of eight with a partial or stray path, it lowered one by 1.05 eV (75% of those barriers' mean). Of 11 with no barrier, it gave a saddle in one. ", "Energies are electronic ones, extrapolated to no smearing, with no zero-point, thermal or entropy terms and no spin–orbit coupling. They hold for this slab and coverage, and the slab's size wasn't varied for this case.", "A lower adsorbed form may still lie nearby. "], "reacting_bonds": {"mechanism_searched": "The reacting Ge atom gains OH, and the Ge atom from which it parts gains H. The proton goes by way of a second H₂O, which takes it and gives up one of its own.", "site_and_mechanism": "by a relay", "bonds_to_form": ["Ge46–O74", "O77–H75", "Ge40–H78"], "bonds_to_break": ["O74–H75", "O77–H78", "Ge46–Ge40"]}, "outcome": "One saddle was found on the path.", "values": [{"quantity": "barrier", "definition": "The energy of the saddle less that of the path's start.", "eV": {"r²SCAN+rVV10": 2.62, "HSE06-D3(BJ)": 2.88, "rev-vdW-DF2": 2.55, "RPBE": 3.1, "ωB97M-V on a cluster": 2.96}, "agreement": "The slab's 3 methods with dispersion span 0.33 eV, or 13% of r²SCAN+rVV10's value.", "zero_point_term_to_add_eV": {"r²SCAN+rVV10": -0.17}}, {"quantity": "saddle's energy from the gas", "definition": "The energy of the saddle less that of the reactants apart. It's negative where the saddle lies below the gas's level.", "eV": {"r²SCAN+rVV10": 1.69, "HSE06-D3(BJ)": 2.01, "rev-vdW-DF2": 1.69, "RPBE": 2.78, "ωB97M-V on a cluster": 2.13}, "agreement": "The slab's 3 methods with dispersion agree on the sign, and span 0.32 eV, or 19% of r²SCAN+rVV10's value. RPBE, without dispersion, has the same sign as r²SCAN+rVV10.", "zero_point_term_to_add_eV": {"r²SCAN+rVV10": 0.04}}, {"quantity": "reverse barrier", "definition": "The energy of the saddle less that of the path's end.", "eV": {"r²SCAN+rVV10": 1.34, "HSE06-D3(BJ)": 1.49, "rev-vdW-DF2": 1.25, "RPBE": 1.6, "ωB97M-V on a cluster": 1.67}, "agreement": "The slab's 3 methods with dispersion span 0.24 eV, or 18% of r²SCAN+rVV10's value.", "zero_point_term_to_add_eV": {"r²SCAN+rVV10": -0.02}}, {"quantity": "adsorption energy", "definition": "The energy of the path's start less that of the reactants apart. It's negative where the gas binds, before it reacts. Only places near the reacting sites were searched.", "eV": {"r²SCAN+rVV10": -0.93, "HSE06-D3(BJ)": -0.87, "rev-vdW-DF2": -0.86, "RPBE": -0.32, "ωB97M-V on a cluster": -0.83}, "agreement": "The slab's 3 methods with dispersion agree on the sign, and span 0.07 eV, or 8% of r²SCAN+rVV10's value. RPBE, without dispersion, has the same sign as r²SCAN+rVV10.", "zero_point_term_to_add_eV": {"r²SCAN+rVV10": 0.2}}, {"quantity": "reaction energy", "definition": "The energy of the products apart less that of the reactants apart. It's negative where the step releases energy. The surface after was relaxed from this path's end, and may not be in its lowest form.", "eV": {"r²SCAN+rVV10": 0.67, "HSE06-D3(BJ)": 0.85, "rev-vdW-DF2": 0.75, "RPBE": 1.24, "ωB97M-V on a cluster": 0.77}, "agreement": "The slab's 3 methods with dispersion agree on the sign, and span 0.18 eV, or 27% of r²SCAN+rVV10's value. RPBE, without dispersion, has the same sign as r²SCAN+rVV10.", "zero_point_term_to_add_eV": {"r²SCAN+rVV10": -0.02}}, {"quantity": "reaction energy to the lowest product found", "definition": "The same equation's energy, to the lowest product of a separate search over sites and conformers, which a learned potential proposed and DFT relaxed. No path to that product was calculated. This case's series take this value. Its route or site: by a relay. In it Ge39 is bonded to H78, Ge30, Ge54 and Ge48; Ge46 is bonded to O74, O72, Ge40 and Ge37; O74 is bonded to H76 and Ge46; H78 is bonded to Ge39.", "eV": {"r²SCAN+rVV10": 0.6, "HSE06-D3(BJ)": 0.77, "rev-vdW-DF2": 0.68, "RPBE": 1.17}, "agreement": "The slab's 3 methods with dispersion agree on the sign, and span 0.17 eV, or 28% of r²SCAN+rVV10's value. RPBE, without dispersion, has the same sign as r²SCAN+rVV10."}, {"quantity": "reaction energy before anything leaves", "definition": "The energy of the path's end less that of the reactants apart.", "eV": {"r²SCAN+rVV10": 0.34, "HSE06-D3(BJ)": 0.53, "rev-vdW-DF2": 0.44, "RPBE": 1.18, "ωB97M-V on a cluster": 0.46}, "agreement": "The slab's 3 methods with dispersion agree on the sign, and span 0.19 eV, or 56% of r²SCAN+rVV10's value. RPBE, without dispersion, has the same sign as r²SCAN+rVV10.", "zero_point_term_to_add_eV": {"r²SCAN+rVV10": 0.05}}, {"quantity": "desorption energy of what leaves", "definition": "The energy of the products apart less that of the path's end. It includes the surface's relaxation afterwards, and no barrier to it was searched for.", "eV": {"r²SCAN+rVV10": 0.33, "HSE06-D3(BJ)": 0.32, "rev-vdW-DF2": 0.31, "RPBE": 0.06, "ωB97M-V on a cluster": 0.31}, "agreement": "The slab's 3 methods with dispersion agree on the sign, and span 0.02 eV, or 6% of r²SCAN+rVV10's value. RPBE, without dispersion, has the same sign as r²SCAN+rVV10.", "zero_point_term_to_add_eV": {"r²SCAN+rVV10": -0.07}}], "rate_constants": {"about": "log₁₀ of rates in s⁻¹ over one saddle at one site, by harmonic transition-state theory. Each takes its method's energies, and r²SCAN+rVV10's quantum vibrations of the atoms that the zero-point terms cover, with those under 50 cm⁻¹ raised to that. The spread is that of the methods with dispersion. It isn't the whole error, since tunnelling, other paths, anharmonic motion and the other atoms' entropy are left out. None is given where a barrier is too low for the theory, or from a molecule that the method binds by under 3kT. They haven't been checked against measurements, and aren't rates of growth or etching.", "tables": [{"of": "From the path's start over the saddle. The molecule can desorb instead, so this doesn't rank gases by how readily they react.", "rates": [{"celsius": 25, "log10_per_second": {"r²SCAN+rVV10": -30.0, "HSE06-D3(BJ)": -34.4, "rev-vdW-DF2": -28.9, "RPBE": -38.1, "ωB97M-V on a cluster": -35.8}, "spread_in_decades": 6.9}, {"celsius": 250, "log10_per_second": {"r²SCAN+rVV10": -12.4, "HSE06-D3(BJ)": -14.9, "rev-vdW-DF2": -11.8, "RPBE": null, "ωB97M-V on a cluster": -15.7}, "spread_in_decades": 3.9}, {"celsius": 600, "log10_per_second": {"r²SCAN+rVV10": -3.0, "HSE06-D3(BJ)": -4.5, "rev-vdW-DF2": -2.6, "RPBE": null, "ωB97M-V on a cluster": -5.0}, "spread_in_decades": 2.4}]}, {"of": "Backwards from the path's end over the saddle. The molecule can desorb instead, so this doesn't rank gases by how readily they react.", "rates": [{"celsius": 25, "log10_per_second": {"r²SCAN+rVV10": -11.2, "HSE06-D3(BJ)": -13.6, "rev-vdW-DF2": -9.7, "RPBE": null, "ωB97M-V on a cluster": -16.8}, "spread_in_decades": 7.1}, {"celsius": 250, "log10_per_second": {"r²SCAN+rVV10": -1.9, "HSE06-D3(BJ)": -3.3, "rev-vdW-DF2": -1.1, "RPBE": null, "ωB97M-V on a cluster": -5.1}, "spread_in_decades": 4.0}, {"celsius": 600, "log10_per_second": {"r²SCAN+rVV10": 2.9, "HSE06-D3(BJ)": 2.1, "rev-vdW-DF2": 3.5, "RPBE": null, "ωB97M-V on a cluster": 1.0}, "spread_in_decades": 2.5}]}]}, "states": {"about": "All of these are r²SCAN+rVV10's, unless a key names another method. An atom's number is its place in the cell, and a bonded neighbour is any atom within about 1.3 times the sum of the covalent radii, which at a saddle can be a mere contact. Energies count from the surface before the step, with any arriving gas far away. An imaginary wavenumber is from DFT's curvature along a direction that the optimiser's model gave, so its size is roughly a lower limit. Stiff vibrations are the harmonic ones above 1300 cm⁻¹, of the atoms around the reacting bonds alone. A slab's gap and edges are those of the whole thin slab at its k-points, surface states and underside included, so they aren't the material's own. Those points omit Γ, so they can overstate even the slab's gap, and serve only to compare states. Where a molecule has no bound empty level, its LUMO is a state of its box. The dipole is the whole cell's, and is positive where its positive end is on top. Bader's charges are left out where their basins were doubtful, and on a slab with covalent bonds between like atoms, where their signs can mislead. Hirshfeld's are on another scale, and are usually several times smaller. ", "in_order": [{"state": "the surface before the step", "is": "a minimum", "lengths_Å": {"Ge46–Ge40": 2.44}, "stiff_vibrations_per_cm": [2051, 2070, 3785], "bonded_neighbours_Å": {"Ge40": "Ge50 2.44, Ge49 2.44, Ge31 2.44, Ge46 2.44", "Ge46": "O72 1.81, Ge39 2.43, Ge40 2.44, Ge37 2.45"}, "hirshfeld_charges_e": {"Ge40": -0.01, "Ge46": 0.16}, "gap_eV": {"r²SCAN+rVV10": 1.48, "HSE06-D3(BJ)": 1.82}, "band_edges_from_the_vacuum_eV": {"r²SCAN+rVV10": {"highest_filled": -4.75, "lowest_empty": -3.27}, "HSE06-D3(BJ)": {"highest_filled": -4.94, "lowest_empty": -3.12}}, "dipole_e_Å": -0.05}, {"state": "the first arriving gas", "is": "a molecule of H₂O", "lengths_Å": {"O74–H75": 0.96}, "stiff_vibrations_per_cm": [1629, 3778, 3882], "bonded_neighbours_Å": {"O74": "H75 0.96, H76 0.96", "H75": "O74 0.96"}, "hirshfeld_charges_e": {"O74": -0.31, "H75": 0.15}, "homo_lumo_gap_eV": {"r²SCAN+rVV10": 7.19, "HSE06-D3(BJ)": 7.95}}, {"state": "the second arriving gas", "is": "a molecule of H₂O", "lengths_Å": {"O77–H78": 0.96}, "stiff_vibrations_per_cm": [1629, 3778, 3882], "bonded_neighbours_Å": {"O77": "H78 0.96, H79 0.96", "H78": "O77 0.96"}, "hirshfeld_charges_e": {"O77": -0.31, "H78": 0.15}, "homo_lumo_gap_eV": {"r²SCAN+rVV10": 7.19, "HSE06-D3(BJ)": 7.95}}, {"state": "the path's start", "is": "a minimum", "energy_eV": -0.93, "lengths_Å": {"Ge46–O74": 3.77, "O77–H75": 1.81, "Ge40–H78": 3.79, "O74–H75": 0.98, "O77–H78": 0.98, "Ge46–Ge40": 2.45}, "bonded_neighbours_Å": {"Ge40": "Ge50 2.44, Ge49 2.44, Ge46 2.45, Ge31 2.45", "Ge46": "O72 1.81, Ge39 2.43, Ge37 2.44, Ge40 2.45", "O74": "H76 0.96, H75 0.98", "H75": "O74 0.98", "O77": "H79 0.96, H78 0.98", "H78": "O77 0.98"}, "hirshfeld_charges_e": {"Ge40": 0.0, "Ge46": 0.16, "O74": -0.25, "H75": 0.12, "O77": -0.27, "H78": 0.12}, "gap_eV": {"r²SCAN+rVV10": 1.48, "HSE06-D3(BJ)": 1.82}, "dipole_e_Å": -0.02}, {"state": "the saddle", "is": "a saddle", "energy_eV": 1.69, "lengths_Å": {"Ge46–O74": 1.9, "O77–H75": 1.03, "Ge40–H78": 1.81, "O74–H75": 1.51, "O77–H78": 1.33, "Ge46–Ge40": 3.1}, "angles_deg": {"H75–O74–Ge46": 96, "Ge40–Ge46–O74": 80, "O74–H75–O77": 148, "H78–O77–H75": 90, "O77–H78–Ge40": 160, "Ge46–Ge40–H78": 52}, "imaginary_wavenumber_per_cm": 1083, "stiff_vibrations_per_cm": [1321, 1577, 1935, 2005, 2619, 3640, 3716, 3763], "bonded_neighbours_Å": {"Ge40": "H78 1.81, Ge50 2.45, Ge49 2.45, Ge31 2.46", "Ge46": "O72 1.82, O74 1.90, Ge37 2.40, Ge39 2.49", "O74": "H76 0.97, Ge46 1.90", "H75": "O77 1.03", "O77": "H79 0.97, H75 1.03", "H78": "Ge40 1.81"}, "hirshfeld_charges_e": {"Ge40": -0.04, "Ge46": 0.26, "O74": -0.27, "H75": 0.12, "O77": -0.16, "H78": 0.03}, "gap_eV": {"r²SCAN+rVV10": 1.43, "HSE06-D3(BJ)": 1.78}, "dipole_e_Å": 0.13}, {"state": "the path's end", "is": "a minimum", "energy_eV": 0.34, "lengths_Å": {"Ge46–O74": 1.82, "O77–H75": 0.97, "Ge40–H78": 1.54, "O74–H75": 1.83, "O77–H78": 4.4, "Ge46–Ge40": 3.51}, "stiff_vibrations_per_cm": [1647, 2025, 2039, 2108, 3535, 3724, 3779, 3852], "bonded_neighbours_Å": {"Ge40": "H78 1.54, Ge31 2.39, Ge49 2.42, Ge50 2.42", "Ge46": "O72 1.81, O74 1.82, Ge37 2.46, Ge39 2.47", "O74": "H76 0.97, Ge46 1.82", "H75": "O77 0.97", "O77": "H79 0.96, H75 0.97", "H78": "Ge40 1.54"}, "hirshfeld_charges_e": {"Ge40": 0.04, "Ge46": 0.3, "O74": -0.27, "H75": 0.1, "O77": -0.3, "H78": -0.09}, "gap_eV": {"r²SCAN+rVV10": 1.55, "HSE06-D3(BJ)": 1.88}, "dipole_e_Å": 0.03}, {"state": "the surface after the step", "is": "a minimum", "lengths_Å": {"Ge46–O74": 1.8, "Ge40–H78": 1.54, "Ge46–Ge40": 3.51}, "stiff_vibrations_per_cm": [2035, 2051, 2075, 3757, 3775], "bonded_neighbours_Å": {"Ge40": "H78 1.54, Ge31 2.39, Ge49 2.42, Ge50 2.42", "Ge46": "O74 1.80, O72 1.81, Ge37 2.47, Ge39 2.47", "O74": "H76 0.96, Ge46 1.80", "H78": "Ge40 1.54"}, "hirshfeld_charges_e": {"Ge40": 0.04, "Ge46": 0.3, "O74": -0.31, "H78": -0.09}, "gap_eV": {"r²SCAN+rVV10": 1.55, "HSE06-D3(BJ)": 1.88}, "band_edges_from_the_vacuum_eV": {"r²SCAN+rVV10": {"highest_filled": -4.85, "lowest_empty": -3.3}, "HSE06-D3(BJ)": {"highest_filled": -5.04, "lowest_empty": -3.16}}, "dipole_e_Å": -0.1}, {"state": "the leaving gas", "is": "a molecule of H₂O", "lengths_Å": {"O77–H75": 0.96}, "stiff_vibrations_per_cm": [1637, 3784, 3888], "bonded_neighbours_Å": {"H75": "O77 0.96", "O77": "H75 0.96, H79 0.96"}, "hirshfeld_charges_e": {"H75": 0.15, "O77": -0.31}, "homo_lumo_gap_eV": {"r²SCAN+rVV10": 7.2, "HSE06-D3(BJ)": 7.96}}]}, "structures": {"about": "Positions in Å of the reacting groups and the atoms that hold them, with the vacuum along +z. The minima and saddles are r²SCAN+rVV10's. The slab is periodic in its plane, so two bonded atoms may be printed a cell apart.", "the path's start": "Ge31 6.00 8.08 11.63; Ge37 1.99 8.09 14.06; Ge39 4.00 4.59 14.05; Ge40 6.00 8.08 14.09; Ge46 3.98 6.90 14.81; Ge49 8.02 6.92 14.82; Ge50 6.01 10.39 14.86; O72 3.93 6.74 16.61; O74 4.00 9.21 17.78; H75 4.84 8.83 18.12; H76 3.52 9.52 18.55; O77 6.04 7.48 18.27; H78 5.49 6.94 17.67; H79 6.91 7.52 17.86", "the saddle": "Ge31 5.99 8.03 11.67; Ge37 1.89 8.19 14.02; Ge39 3.97 4.60 14.17; Ge40 5.96 7.94 14.13; Ge46 3.34 6.75 15.28; Ge49 8.16 7.01 14.70; Ge50 6.03 10.29 14.81; O72 2.30 5.83 16.46; O74 3.91 7.79 16.76; H75 5.14 6.97 17.08; H76 4.22 8.66 16.47; O77 5.86 6.31 16.75; H78 5.76 6.81 15.52; H79 6.74 6.60 17.04", "the path's end": "Ge31 6.06 8.11 11.48; Ge37 1.91 8.07 14.14; Ge39 3.96 4.54 14.19; Ge40 6.12 8.13 13.87; Ge46 3.38 6.59 15.44; Ge49 7.97 6.90 14.83; Ge50 5.96 10.36 14.78; O72 2.31 5.84 16.68; O74 4.45 7.39 16.67; H75 5.59 6.22 17.52; H76 4.96 8.13 16.32; O77 6.22 5.55 17.83; H78 4.79 7.38 14.10; H79 6.14 5.56 18.79"}, "run_times": ["relaxations with the learned potential PET-MAD and D3(BJ) (73 atoms): 31 s on 8 vCPUs (Intel Xeon).", "search for the step's paths with the learned potential PET-MAD and D3(BJ) (79 atoms): 2,528 s on 16 vCPUs (AMD EPYC).", "starts for a second search with the learned potential PET-MAD and D3(BJ) (79 atoms): 315 s on 8 vCPUs (AMD EPYC).", "searches for saddles and their ends with a learned potential, and not DFT (79 atoms): 82 s on one shared H100.", "single points on a second search's paths with the learned potential PET-MAD and D3(BJ) (79 atoms): 40 s on 4 vCPUs (Intel Xeon).", "search for the lowest product with the learned potential PET-MAD and D3(BJ), 2 runs (76 to 79 atoms): 249 to 354 s each on 16 vCPUs (AMD EPYC).", "first guesses at the step's saddles with the learned potential PET-MAD and D3(BJ) (76 atoms): 210 s on 16 vCPUs (AMD EPYC).", "relaxations with a learned potential, and not DFT (76 atoms): 56 s on one shared H100.", "checks of the proposed structures with the learned potential PET-MAD and D3(BJ) (76 atoms): 13 s on 8 vCPUs (Intel Xeon).", "search for adsorbed complexes with the learned potential PET-MAD and D3(BJ), 2 runs (79 atoms): 955 to 971 s each on 16 vCPUs (AMD EPYC).", "single points of a molecule or a capped cluster in HSE06-D3(BJ), ωB97M-V, r²SCAN+rVV10, in a triple-zeta basis, in PySCF, 5 runs (24 to 30 atoms): 219 to 305 s each on 16 vCPUs (AMD EPYC).", "single points of a molecule or a capped cluster in HSE06-D3(BJ), ωB97M-V, r²SCAN+rVV10, in a triple-zeta basis, in PySCF, 2 runs (3 atoms): 8 to 12 s each on 8 vCPUs (AMD EPYC)."]}